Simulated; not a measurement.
{"formula": "As2S5", "space_group": "Fdd2", "property": "surface energy and band edges", "of": {"face": "(1 1 0)", "termination": "S (out of AsS), with S at 1.82 Å, As (out of AsS) at 2.13 Å and S at 2.30 Å beneath it as cut"}, "method": {"name": "r²SCAN+rVV10 on a slab", "program": "dft"}, "notes": ["The cut isn't flat, but goes round some atoms.", "The cut breaks 2.5 As–S (2.35 Å) bonds per nm², for the two new faces together.", "The slab is bare and stoichiometric. A learned potential (PET-OMat) chose its cut and starting positions, from which r²SCAN+rVV10 relaxed it, with its middle held.", "The remaining notes are on the crystal's structure and ground state.", "The gap in r²SCAN+rVV10 is typically 20 to 30% too narrow, by our tests."], "caution": "Some of these results are doubtful; see the notes after them.", "structure": {"cell": {"a": 10.82, "b": 22.8, "c": 6.249}, "sites": [["As", "16b", 0.0808, 0.0623, 0], ["S", "8a", 0, 0, 0.2463], ["S", "16b", 0.0248, 0.1501, 0.1467], ["S", "16b", 0.0815, 0.4423, 0.2496]], "relaxed_in": "r²SCAN+rVV10", "starting_structure": "a calculated one from the Open Quantum Materials Database", "slab": {"atoms": 42, "thickness_A": 14.7, "surface_cell": {"a": 6.25, "b": 12.62, "gamma": 90.0}}}, "values": {"surface_energy_J_per_m2": null, "ionisation_energy_eV": null, "electron_affinity_eV": null}, "ground_state": {"method": "r²SCAN+rVV10", "program": "dft", "energy_above_hull_meV_per_atom": 65, "magnetic_order": "none"}, "notes_on_the_results": {"notes": ["More than 3.5 Å below the face, neighbouring atoms move 1.3 Å against each other as the slab relaxes, so it may no longer be a piece of this crystal. So its figures are unreliable, and none is given as a value."], "on_the_method": {"known_error": "None applies, since it gives no value."}}, "run_times": {"this_property": ["The learned potential PET-OMat, first guess at the structure, which DFT may not use (14 atoms): 14 s on 4 vCPUs (Intel Xeon).", "The learned potential PET-OMat, screening and relaxations of candidate slabs, 4 runs (at most 128 atoms): from 65 s (1 face) to 7.2 min (12 faces) on 16 vCPUs, summing to 14 min.", "r²SCAN+rVV10 single point, 14 runs: from 12 s (28 atoms, 8 k-points, cell with vacuum) to 4.2 min (84 atoms, 25 k-points, cell with vacuum) on 16 vCPUs (AMD EPYC), summing to 18 min.", "r²SCAN+rVV10 single point, 8 runs: from 8 s (14 atoms, 32 k-points) to 86 s (42 atoms, 8 k-points, cell with vacuum) on 4 vCPUs, summing to 4.8 min.", "r²SCAN+rVV10 relaxation in a fixed cell, 4 runs (6 k-points, cell with vacuum): from 51 s (28 atoms, 11 steps) to 94 s (28 atoms, 19 steps) on 16 vCPUs (AMD EPYC), summing to 4.5 min.", "r²SCAN+rVV10 relaxation in a fixed cell (42 atoms, 6 k-points, cell with vacuum, 9 steps): 2.9 min on 4 vCPUs (Intel Xeon 6975P-C).", "r²SCAN+rVV10 single point with band energies, 2 runs (42 atoms, 8 k-points, bands at 17 k-points, cell with vacuum): 52 to 53 s each on 16 vCPUs (AMD EPYC).", "r²SCAN+rVV10 single point with band energies, 2 runs (14 atoms, bands at 1 k-point): 17 s (32 k-points) and 30 s (20 k-points) on 4 vCPUs (AMD EPYC).", "HSE06 single point with band energies (14 atoms, 32 k-points, bands at 5 k-points): 32 s on 16 vCPUs (AMD EPYC).", "HSE06 single point, 2 runs (28 atoms, 4 k-points, cell with vacuum): 2.5 to 2.9 min each on 16 vCPUs (AMD EPYC).", "Together these used 12 vCPU-hours.", "These runs were for 7 cuts of its faces together."]}}